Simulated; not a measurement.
{"material": "amorphous SiO₂/largely crystalline HfO₂ with an oxide layer of 75% Ho and 25% Ba", "family": "dipole layers between amorphous silica and largely crystalline hafnia", "design": {"dopant": "Ba", "codopant": "Ho", "share": 75}, "added_cations_1e14_per_cm2": {"Ba": 1.81, "Ho": 5.44}, "method": "Learned potentials made this structure. NEP89 quenched the two films, and PET-MAD relaxed them, and then, with every mass set to 25 u, melted the middle of the stack at 5000 K, held it at 3200 K for 4.5 ps, cooled it to 1400 K in 9 ps and then to 100 K, and relaxed it. r²SCAN in our DFT code at 500 eV (PAW, Γ point, dipole correction) then relaxed it for up to 12 steps, towards 0.12 eV/Å. Atoms tagged 0 stayed where the potentials put them, and those tagged 2 moved as one body. The undoped stacks' and crystalline oxides' values were calculated beforehand in our DFT code, with the same PAW files. A threshold shift is the vacuum step of a blank, which is the same stack with a layer of HfO₂, less this stack's. The learned potential is poor for open 4f shells, so it melted Y in place of Ho, and only the DFT relaxation tells the two apart. There Ho is trivalent, with its 4f electrons held in the core, so their levels are left out of the gap.", "check_against_measurements": "This method missed its check: for six elements, differences between mean shifts were 0.32 V off, where 0.25 was allowed and predicting no change gives 0.44. That supports a large change's direction, and not its size. The other quantities are unchecked. No measured shift was compared for Ba. No measured shift was compared for Ho.", "limits": "There is no silicon channel, gate metal or fixed charge, and the layer was put at the interface by hand. The potentials have no explicit long-range electrostatics. PET-MAD's energies favour large dipoles more than r²SCAN's do, so it probably exaggerates differences between layers. The slab's free faces can set its gap. The melt's height is fixed by an assumed volume for each oxide, which the added thickness mostly repeats.", "note": "This is one small glass. Its step scatters from glass to glass by 0.6 to 1.2 V, depending on the layer, so only the mean of many is a prediction. A state's shares are as our DFT code divides it among the atoms, and another division would give other shares.", "caution": "Some of these results are doubtful; see the notes after them.", "zero_of_the_shifts": "The blank only adds HfO₂ to HfO₂, which should shift nothing, yet its vacuum step lies 0.26 ± 0.05 V from that of the stack with no layer, for an unknown cause. So the zero of these shifts is unsure by about that much, and those from the blank were mostly more negative than the measured ones.", "threshold_shift_of_all_cells_V": {"mean": -0.553, "standard_error": 0.078, "cells": 128, "mean_from_the_stack_with_no_layer": -0.289}, "r2SCAN": {"vacuum_step_hafnia_less_silica_eV": -1.137, "slab_gap_eV": 3.762, "highest_filled_state_shares": {"O": 0.95, "Si": 0.03, "Hf": 0.0, "Ho": 0.02, "Ba": 0.0}, "lowest_empty_state_shares": {"O": 0.52, "Si": 0.46, "Hf": 0.0, "Ho": 0.01, "Ba": 0.0}, "threshold_shift_V": -0.214, "largest_force_left_eV_per_angstrom": 0.768, "dopants": {"Ba": {"effective_coordination_number": 6.83, "oxygen_bond_angstrom": 2.796, "share_of_its_oxygens_on_Si": 0.23, "share_of_its_oxygens_on_Hf": 0.85}, "Ho": {"effective_coordination_number": 5.02, "oxygen_bond_angstrom": 2.221, "share_of_its_oxygens_on_Si": 0.61, "share_of_its_oxygens_on_Hf": 0.43}}, "Si_O_Si_bridges": 43, "oxygens_on_one_Si": 11, "O_O_bonds": 0}, "structure_from_the_learned_potentials": {"cell_angstrom": [10.5, 10.5, 29.0], "elements": "O O O O Si O O Si O Si O Si O O O O O Si Si O O Si Si Si O Si O O O Si O O O Si Si O O O Si O Si O O Si O Si O O Si O O O O O Si O O O O O O Si O Si Si O O O Si O O Si O O Hf O O O O O Hf O Hf Hf O O O Hf Hf O Hf Hf O O Hf Hf O O O O O O O O O Hf O O Hf Hf O O O O O O O Hf O O O Hf Hf Hf O Hf Hf O O O Hf O O O Hf O O O Hf O Hf O Hf O Ho O O Ho O Ba O Ho O O Ho Ho Ba O O O Ho O O", "tags": "1110101011001110101010100111111101010000011100000000000110011100111100011122121222121121222221111111221212212122121121211121112222122112211121221111111111111111111", "positions_angstrom": [[3.848, 5.296, 11.685], [7.357, 8.359, 9.446], [10.168, 3.298, 12.02], [5.884, 2.443, 5.51], [0.857, 2.168, 11.801], [0.564, 1.267, 5.425], [7.881, 9.999, 11.36], [8.22, 1.629, 8.31], [8.563, 6.034, 9.527], [4.62, 4.756, 10.369], [4.979, 0.571, 7.275], [3.121, 4.092, 7.692], [4.27, 8.339, 15.834], [0.174, 8.341, 11.124], [4.338, 9.322, 8.839], [8.508, 2.124, 5.27], [7.191, 10.431, 15.01], [9.2, 8.319, 5.887], [1.502, 7.497, 11.128], [8.0, 7.351, 5.281], [5.651, 0.736, 9.954], [5.835, 0.018, 8.528], [7.193, 8.555, 11.099], [1.862, 1.843, 8.787], [3.276, 1.653, 5.641], [3.084, 8.224, 8.328], [8.387, 1.803, 9.901], [3.561, 4.849, 9.1], [2.116, 3.328, 11.852], [2.318, 4.897, 12.201], [7.862, 4.545, 11.739], [1.385, 5.902, 11.259], [7.012, 6.582, 7.558], [7.533, 5.793, 10.794], [3.934, 6.487, 6.179], [2.537, 7.905, 9.836], [9.583, 1.3, 7.506], [5.411, 6.386, 5.485], [4.66, 1.943, 6.459], [0.157, 7.94, 5.238], [6.974, 6.236, 5.957], [8.895, 8.713, 13.747], [10.062, 0.741, 11.712], [8.696, 3.484, 12.608], [1.915, 0.639, 7.695], [9.534, 1.0, 5.903], [1.792, 3.168, 7.824], [2.84, 7.321, 5.32], [8.152, 7.243, 8.518], [7.395, 0.229, 8.122], [2.162, 9.77, 5.434], [4.149, 7.168, 7.621], [7.429, 4.682, 5.638], [3.195, 5.057, 6.404], [1.643, 8.293, 5.817], [3.342, 1.711, 9.436], [6.008, 5.603, 10.218], [9.048, 9.944, 5.636], [7.467, 2.858, 7.552], [7.723, 7.132, 11.698], [5.095, 3.226, 10.664], [8.526, 0.967, 11.303], [4.41, 3.12, 7.549], [1.981, 0.748, 6.05], [4.461, 1.755, 10.586], [0.945, 1.851, 10.104], [5.69, 8.626, 11.604], [3.964, 1.293, 16.428], [7.337, 3.072, 5.944], [9.196, 7.953, 7.49], [1.437, 8.235, 7.414], [8.271, 9.179, 15.139], [7.54, 8.077, 16.105], [0.566, 0.62, 19.91], [2.216, 0.578, 23.334], [0.464, 6.976, 23.759], [5.639, 3.57, 18.07], [2.22, 9.824, 21.75], [9.543, 10.039, 15.806], [5.717, 9.832, 21.747], [9.215, 0.579, 23.332], [5.716, 7.305, 21.948], [9.429, 9.823, 19.682], [5.716, 0.582, 23.331], [5.87, 6.253, 17.848], [5.667, 8.771, 18.061], [5.716, 2.055, 21.941], [7.489, 2.387, 18.276], [7.467, 8.418, 22.23], [7.467, 4.536, 23.704], [5.716, 5.831, 23.335], [0.468, 3.164, 22.232], [3.968, 4.535, 23.707], [0.493, 3.315, 20.122], [7.575, 7.487, 18.195], [0.344, 1.972, 18.391], [7.469, 8.965, 19.966], [2.214, 3.114, 18.12], [8.673, 5.884, 17.645], [3.111, 6.008, 16.44], [0.466, 4.534, 23.704], [9.217, 7.3, 21.938], [7.411, 2.612, 16.336], [7.469, 6.978, 23.757], [9.416, 8.58, 18.086], [7.467, 3.168, 22.23], [2.216, 7.297, 21.944], [2.242, 8.372, 17.984], [3.965, 8.416, 22.234], [9.243, 4.951, 19.476], [7.467, 9.786, 23.705], [0.465, 9.784, 23.701], [9.346, 3.43, 18.155], [2.216, 2.047, 21.943], [3.937, 8.66, 20.119], [3.782, 5.857, 19.324], [3.964, 6.977, 23.762], [5.691, 4.971, 19.561], [9.218, 2.05, 21.943], [7.42, 3.497, 20.021], [4.018, 3.39, 20.096], [2.169, 4.589, 19.652], [3.966, 3.168, 22.232], [3.968, 7.226, 17.648], [3.979, 0.944, 11.865], [2.126, 9.742, 19.533], [2.216, 5.828, 23.336], [5.716, 4.583, 21.749], [3.966, 1.727, 23.758], [3.968, 9.785, 23.708], [4.109, 2.204, 18.27], [7.465, 1.729, 23.756], [9.214, 9.828, 21.747], [6.012, 0.934, 18.391], [5.486, 9.9, 19.682], [9.217, 4.577, 21.746], [0.466, 1.725, 23.762], [0.601, 5.674, 19.102], [0.561, 8.907, 16.734], [0.508, 8.607, 20.176], [9.216, 5.83, 23.33], [3.728, 0.602, 19.431], [0.467, 8.413, 22.23], [2.219, 4.576, 21.751], [5.455, 10.071, 16.281], [2.156, 5.347, 13.734], [0.672, 7.298, 15.66], [3.898, 9.424, 11.168], [8.709, 3.795, 14.183], [6.96, 5.158, 15.682], [0.223, 2.169, 16.176], [1.974, 1.125, 15.357], [1.281, 1.304, 13.203], [2.374, 8.205, 12.393], [0.251, 9.522, 12.973], [8.785, 1.679, 15.106], [0.582, 4.899, 16.197], [7.479, 6.124, 19.854], [1.36, 0.236, 17.603], [1.626, 9.558, 14.96], [2.641, 7.34, 14.664], [8.905, 0.935, 18.544], [7.963, 1.976, 12.5]]}, "structure_after_r2SCAN": {"cell_angstrom": [10.5, 10.5, 29.0], "elements": "O O O O Si O O Si O Si O Si O O O O O Si Si O O Si Si Si O Si O O O Si O O O Si Si O O O Si O Si O O Si O Si O O Si O O O O O Si O O O O O O Si O Si Si O O O Si O O Si O O Hf O O O O O Hf O Hf Hf O O O Hf Hf O Hf Hf O O Hf Hf O O O O O O O O O Hf O O Hf Hf O O O O O O O Hf O O O Hf Hf Hf O Hf Hf O O O Hf O O O Hf O O O Hf O Hf O Hf O Ho O O Ho O Ba O Ho O O Ho Ho Ba O O O Ho O O", "tags": "1110101011001110101010100111111101010000011100000000000110011100111100011122121222121121222221111111221212212122121121211121112222122112211121221111111111111111111", "positions_angstrom": [[3.86, 5.384, 11.606], [7.439, 8.25, 9.59], [10.14, 3.358, 11.832], [5.884, 2.443, 5.51], [0.856, 2.283, 11.604], [0.564, 1.267, 5.425], [7.683, 10.118, 11.086], [8.22, 1.629, 8.31], [8.596, 5.952, 9.409], [4.607, 4.764, 10.303], [4.979, 0.571, 7.275], [3.121, 4.092, 7.692], [4.148, 8.417, 15.28], [0.123, 8.381, 10.965], [4.466, 9.308, 8.816], [8.508, 2.124, 5.27], [7.014, 10.561, 14.477], [9.2, 8.319, 5.887], [1.48, 7.597, 10.954], [8.0, 7.351, 5.281], [5.614, 0.793, 9.914], [5.835, 0.018, 8.528], [7.357, 8.495, 11.332], [1.862, 1.843, 8.787], [3.276, 1.653, 5.641], [3.135, 8.276, 8.28], [8.408, 1.896, 9.867], [3.512, 4.856, 9.083], [2.096, 3.444, 11.532], [2.287, 4.987, 11.962], [7.7, 4.334, 11.36], [1.398, 5.996, 11.012], [7.012, 6.582, 7.558], [7.481, 5.719, 10.588], [3.934, 6.487, 6.179], [2.592, 8.031, 9.771], [9.583, 1.3, 7.506], [5.411, 6.386, 5.485], [4.66, 1.943, 6.459], [0.157, 7.94, 5.238], [6.974, 6.236, 5.957], [8.436, 8.804, 12.922], [9.971, 0.709, 11.693], [8.645, 3.537, 12.35], [1.915, 0.639, 7.695], [9.534, 1.0, 5.903], [1.792, 3.168, 7.824], [2.84, 7.321, 5.32], [8.152, 7.243, 8.518], [7.395, 0.229, 8.122], [2.162, 9.77, 5.434], [4.149, 7.168, 7.621], [7.429, 4.682, 5.638], [3.195, 5.057, 6.404], [1.643, 8.293, 5.817], [3.28, 1.684, 9.528], [5.953, 5.602, 10.003], [9.048, 9.944, 5.636], [7.467, 2.858, 7.552], [7.669, 6.879, 11.681], [5.033, 3.244, 10.695], [8.476, 0.96, 11.204], [4.41, 3.12, 7.549], [1.981, 0.748, 6.05], [4.455, 1.751, 10.627], [0.82, 1.843, 9.992], [5.801, 8.569, 11.808], [3.839, 1.49, 15.878], [7.337, 3.072, 5.944], [9.196, 7.953, 7.49], [1.437, 8.235, 7.414], [7.993, 9.247, 14.412], [7.374, 8.122, 15.393], [0.319, 0.929, 19.311], [2.02, 0.877, 22.646], [0.267, 7.276, 23.07], [5.468, 3.89, 17.394], [2.023, 10.124, 21.062], [9.432, 10.018, 14.853], [5.52, 10.131, 21.058], [9.019, 0.878, 22.644], [5.52, 7.604, 21.259], [9.207, 10.114, 18.996], [5.52, 0.881, 22.642], [5.664, 6.538, 17.242], [5.529, 9.111, 17.357], [5.52, 2.354, 21.252], [7.294, 2.677, 17.627], [7.271, 8.718, 21.542], [7.27, 4.836, 23.015], [5.52, 6.13, 22.647], [0.271, 3.463, 21.544], [3.771, 4.835, 23.019], [0.305, 3.639, 19.443], [7.38, 7.731, 17.526], [0.131, 2.254, 17.785], [7.27, 9.244, 19.303], [2.031, 3.332, 17.459], [8.465, 6.114, 16.999], [2.801, 6.239, 16.158], [0.27, 4.833, 23.015], [9.02, 7.599, 21.249], [7.112, 2.759, 15.704], [7.273, 7.278, 23.069], [9.168, 8.882, 17.378], [7.271, 3.468, 21.541], [2.02, 7.596, 21.256], [2.021, 8.624, 17.364], [3.769, 8.716, 21.546], [9.065, 5.236, 18.821], [7.27, 10.086, 23.017], [0.268, 10.083, 23.013], [9.141, 3.696, 17.508], [2.02, 2.346, 21.254], [3.746, 8.904, 19.383], [3.641, 6.149, 18.837], [3.768, 7.276, 23.074], [5.54, 5.25, 18.931], [9.021, 2.35, 21.254], [7.223, 3.804, 19.366], [3.835, 3.659, 19.419], [1.986, 4.884, 18.929], [3.769, 3.467, 21.544], [3.79, 7.516, 17.218], [4.08, 0.893, 11.917], [1.904, 10.048, 18.884], [2.019, 6.127, 22.647], [5.519, 4.882, 21.06], [3.769, 2.026, 23.07], [3.771, 10.085, 23.019], [3.968, 2.478, 17.674], [7.269, 2.028, 23.068], [9.018, 10.127, 21.059], [5.826, 1.294, 17.918], [5.294, 10.181, 19.011], [9.021, 4.876, 21.058], [0.27, 2.025, 23.073], [0.416, 5.972, 18.414], [0.388, 9.055, 16.162], [0.28, 8.9, 19.473], [9.02, 6.129, 22.641], [3.512, 0.865, 18.781], [0.271, 8.713, 21.541], [2.022, 4.875, 21.063], [5.178, 10.256, 15.543], [2.049, 5.369, 13.496], [0.376, 7.574, 14.874], [4.083, 9.392, 11.148], [8.632, 3.989, 13.877], [6.574, 5.321, 15.033], [0.006, 2.323, 15.633], [1.846, 1.326, 14.981], [1.367, 1.428, 12.9], [2.358, 8.288, 12.206], [0.163, 9.509, 12.841], [8.599, 1.762, 14.664], [0.163, 5.075, 15.505], [7.313, 6.432, 19.211], [1.085, 0.435, 17.042], [1.618, 9.742, 14.612], [2.499, 7.416, 14.319], [8.698, 1.188, 17.791], [7.952, 2.004, 12.417]]}, "notes_on_the_results": {"known_limit": "Where our DFT code holds a lanthanide's 4f shell in the core, it uses pslibrary's PAW files with an added f projector. That projector was set by agreement with VASP, so a repeat in VASP isn't wholly independent. "}, "run_times": ["melt and quench of 2 cells with the learned potential PET-MAD, 64 runs (163 atoms): 2,783 to 5,676 s each on 4 vCPUs (AMD EPYC, Intel Xeon).", "r²SCAN relaxation in our DFT code, 128 runs (163 atoms): 131 to 1,271 s each on 16 vCPUs (AMD EPYC, Intel Xeon).", "HSE06 single point in our DFT code, 4 runs (163 atoms): 660 to 1,453 s each on 16 vCPUs (Intel Xeon)."]}